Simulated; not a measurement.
{"series": "N atoms in place of O in amorphous In–Ga–Zn oxide (In:Ga:Zn = 1:2:1)", "what_changes": "the site, named by the metals about the O that was taken out", "about": "These values are gathered from the members' own records, and the series may have further members that aren't given here. A pair of members is compared in the methods that have both. The methods disagree on it if two put it in opposite orders, each by more than any stated margin, and it's otherwise too close to tell if one is within that margin. Signs are counted likewise. A percentage is null where the mean size is within the margin. Agreement between methods doesn't show that they're right.", "quantities": [{"quantity": "the level (+1/−1) from the conduction edge, in eV"}, {"quantity": "the level (+1/0) from the conduction edge, in eV"}, {"quantity": "the level (0/−1) from the conduction edge, in eV"}, {"quantity": "the level (+1/−1) over the valence edge, in eV"}, {"quantity": "the level (+1/0) over the valence edge, in eV"}, {"quantity": "the level (0/−1) over the valence edge, in eV"}, {"quantity": "the correlation energy U, which is the second electron's level less the first's, in eV"}, {"quantity": "the formation energy at charge +1, in eV", "methods_and_checks": ["Plane-wave PAW DFT in our DFT code, in periodic amorphous cells of about 72 metal atoms that a learned potential quenched and r²SCAN relaxed. r²SCAN found the structures, and the hybrids are single points there. DD-PBE0 has 1/ε∞ of exact exchange, and HISS is a double range-separated hybrid. Each site is an O that was chosen at random, apart from its cell's others. \"HSE06, relaxed\" is no single point, but has each structure converged again in HSE06. At each charge DFT relaxed starting structures about the site. Where a first round of those gave a form of the wanted sort, with an even number of electrons, a learned potential proposed more. The lowest form of that sort was taken, which needn't be the lowest in the cell. Where hops were searched, it then settled, step by step, into any lower minimum that it reaches with its charge kept, either over less than 0.2 eV or, if that minimum is no hop away, by a way no higher than its lowest hop. The film wasn't annealed about it. At −1 it's the ion N³⁻ at the chosen O's site, or within 2.5 Å of it. At 0 that N has one hole, and at +1 it's bonded to a neighbouring O, wherever the two then lie. A lone N with two holes, or one that is bonded to several O, wasn't searched. A single hole counts as trapped if two atoms have at least 0.45 of its spin in r²SCAN, by Hirshfeld's moments. r²SCAN tends to spread a hole, and to distort the film too little about it. It may find none where a hybrid would, and the hybrids' single points may bind one too weakly. That, or a missed form, would make the correlation energy U too low. A formation energy has the Fermi level at the same method's conduction edge, counts N from ½N₂ and O from ½O₂ at rest, and has Kumagai and Oba's correction for a charge's images. A level (q/q′) is the Fermi level at which those charges' lowest forms tie. Unless they say otherwise, levels are counted from the same method's conduction edge in the perfect cell, with its atoms at rest, so a positive one is in the band. The valence edge is that cell's highest filled level, and a level under it means that the holes would rather be in the band. Two charges' forms may lie at different places, and what is calculated from both then includes the energy of that move. A site that has no such form, as one that traps nothing, has no value. At 30 sites of ten such defects in three compositions, r²SCAN's search was repeated with up to twice the starts and other random shakes. Of their 55 forms, 51 kept their energy within 0.05 eV. The other four differed by 0.3 to 0.5 eV (20 to 35% of r²SCAN's mean gap), two each way, so a search can miss a lower form. In cells four times as large, relaxed again in r²SCAN at the lower cutoff and with no new search, 55 formation energies moved by 0.13 eV, and 39 levels by 0.12 (root mean squares; both about 9% of that gap). Those of charged added O, of two holes and of two trapped electrons moved by up to 0.5. At the same structures, 16 r²SCAN levels differed in VASP by 0.04 eV, and 47 formation energies by 0.08 (root mean squares; 3 and 6% of that gap). From each method's conduction edge, 27 two-electron levels of added O, and of N, F or Cl in an O's place, lay on average 0.60 eV higher in r²SCAN than in the RPA with G₀W₀'s edge, and 0.42 higher in HSE06 (20 and 14% of G₀W₀'s gap). DD-PBE0's and HISS's differed from the RPA's by 2 and 4% of it (root mean squares). No energy or level of this defect in an amorphous film was compared with a measurement, so those and their trends with composition are unchecked. In crystals, the enthalpies of making Zn₃N₂, GaN and InN from their metals' oxides and N₂, with O₂ given off, were compared with measured ones, at 298 K and with r²SCAN's harmonic modes. HSE06's were 8% too low (0.39 eV for each N; a root mean square), which misses our bar of 0.2 eV, DD-PBE0's 8%, r²SCAN's 6% and HISS's 3%. HSE06's changes between metals were off by 22% of the measured changes, within our bar of 50%. In crystalline ZnO, the (0/−1) level's depth under the conduction edge was compared with a measured optical threshold. HSE06's was 45% too shallow (0.95 eV), which misses our bar of 0.3 eV, r²SCAN's 72%, DD-PBE0's 30% and HISS's 27%, though a threshold can overstate a level's depth. There HSE06 puts most of the neutral form's hole on N, as is observed. The level's change between oxides is unchecked. HSE06's gap of amorphous InGaZnO₄ is 21% under measured ones, and DD-PBE0's and HISS's are 8 to 9% over."], "members": [{"member": "cell 1, site 132 (InGa2Zn)", "r²SCAN": 5.1, "HSE06": 5.15, "DD-PBE0": 5.6, "HISS": 5.6, "HSE06, relaxed": 5.18}, {"member": "cell 1, site 136 (Ga3)", "r²SCAN": 5.12, "HSE06": 5.33, "DD-PBE0": 5.85, "HISS": 6.11, "HSE06, relaxed": 5.34}, {"member": "cell 2, site 126 (In2Ga)", "r²SCAN": 5.51, "HSE06": 5.72, "DD-PBE0": 6.23, "HISS": 6.5, "HSE06, relaxed": 5.75}, {"member": "cell 2, site 98 (InGa2)", "note": "Its defect led to a lower form of the cell.", "r²SCAN": 5.73, "HSE06": 5.91, "DD-PBE0": 6.4, "HISS": 6.51, "HSE06, relaxed": 5.92}, {"member": "cell 3, site 118 (InGaZn)", "r²SCAN": 5.88, "HSE06": 6.08, "DD-PBE0": 6.58, "HISS": 6.73, "HSE06, relaxed": 6.1}, {"member": "cell 3, site 150 (InGa2Zn)", "r²SCAN": 5.14, "HSE06": 5.3, "DD-PBE0": 5.8, "HISS": 5.95, "HSE06, relaxed": 5.3}, {"member": "cell 4, site 139 (Ga3)", "r²SCAN": 4.43, "HSE06": 4.55, "DD-PBE0": 5.05, "HISS": 5.16, "HSE06, relaxed": 4.58}, {"member": "cell 4, site 90 (GaZn3)", "r²SCAN": 5.7, "HSE06": 5.93, "DD-PBE0": 6.45, "HISS": 6.65, "HSE06, relaxed": 5.96}, {"member": "cell 5, site 157 (In2GaZn)", "r²SCAN": 6.32, "HSE06": 6.57, "DD-PBE0": 7.11, "HISS": 7.4, "HSE06, relaxed": 6.59}, {"member": "cell 5, site 163 (InGaZn2)", "r²SCAN": 5.87, "HSE06": 5.98, "DD-PBE0": 6.48, "HISS": 6.59, "HSE06, relaxed": 6.0}, {"member": "cell 6, site 138 (InGa2)", "r²SCAN": 5.53, "HSE06": 5.7, "DD-PBE0": 6.2, "HISS": 6.42, "HSE06, relaxed": 5.72}, {"member": "cell 6, site 161 (InGaZn)", "r²SCAN": 5.73, "HSE06": 5.93, "DD-PBE0": 6.45, "HISS": 6.68, "HSE06, relaxed": 5.96}, {"member": "cell 7, site 159 (Ga2Zn)", "r²SCAN": 5.44, "HSE06": 5.57, "DD-PBE0": 6.07, "HISS": 6.23, "HSE06, relaxed": 5.58}, {"member": "cell 7, site 97 (InGa2)", "r²SCAN": 5.54, "HSE06": 5.68, "DD-PBE0": 6.19, "HISS": 6.44, "HSE06, relaxed": 5.67}, {"member": "cell 8, site 113 (Ga2Zn)", "r²SCAN": 4.42, "HSE06": 4.52, "DD-PBE0": 5.01, "HISS": 5.13, "HSE06, relaxed": 4.53}, {"member": "cell 8, site 91 (InZn2)", "r²SCAN": 5.1, "HSE06": 5.28, "DD-PBE0": 5.77, "HISS": 5.88, "HSE06, relaxed": 5.29}], "agreement": {"margin": 0.05, "all methods": {"on_each_member's_sign": {"agree": 16, "disagree": 0}, "on_each_pair's_order": {"agree": 102, "disagree": 2, "too_close_to_tell": 16}}, "HSE06 against r²SCAN": {"on_each_member's_sign": {"agree": 16, "disagree": 0}, "on_each_pair's_order": {"agree": 104, "disagree": 0, "too_close_to_tell": 16}, "mean_difference": 0.165, "mean_absolute_difference_as_percent_of_the_mean_size": 3.0, "mean_absolute_difference_in_changes_between_members_as_percent_of_their_mean_size": 10.8}, "DD-PBE0 against r²SCAN": {"on_each_member's_sign": {"agree": 16, "disagree": 0}, "on_each_pair's_order": {"agree": 104, "disagree": 0, "too_close_to_tell": 16}, "mean_difference": 0.667, "mean_absolute_difference_as_percent_of_the_mean_size": 12.3, "mean_absolute_difference_in_changes_between_members_as_percent_of_their_mean_size": 13.9}, "HISS against r²SCAN": {"on_each_member's_sign": {"agree": 16, "disagree": 0}, "on_each_pair's_order": {"agree": 102, "disagree": 2, "too_close_to_tell": 16}, "mean_difference": 0.839, "mean_absolute_difference_as_percent_of_the_mean_size": 15.5, "mean_absolute_difference_in_changes_between_members_as_percent_of_their_mean_size": 28.2}, "HSE06, relaxed against r²SCAN": {"on_each_member's_sign": {"agree": 16, "disagree": 0}, "on_each_pair's_order": {"agree": 104, "disagree": 0, "too_close_to_tell": 16}, "mean_difference": 0.182, "mean_absolute_difference_as_percent_of_the_mean_size": 3.4, "mean_absolute_difference_in_changes_between_members_as_percent_of_their_mean_size": 11.5}}}, {"quantity": "the formation energy at charge 0, in eV", "methods_and_checks": ["Plane-wave PAW DFT in our DFT code, in periodic amorphous cells of about 72 metal atoms that a learned potential quenched and r²SCAN relaxed. r²SCAN found the structures, and the hybrids are single points there. DD-PBE0 has 1/ε∞ of exact exchange, and HISS is a double range-separated hybrid. Each site is an O that was chosen at random, apart from its cell's others. \"HSE06, relaxed\" is no single point, but has each structure converged again in HSE06. At each charge DFT relaxed starting structures about the site. Where a first round of those gave a form of the wanted sort, with an even number of electrons, a learned potential proposed more. The lowest form of that sort was taken, which needn't be the lowest in the cell. Where hops were searched, it then settled, step by step, into any lower minimum that it reaches with its charge kept, either over less than 0.2 eV or, if that minimum is no hop away, by a way no higher than its lowest hop. The film wasn't annealed about it. At −1 it's the ion N³⁻ at the chosen O's site, or within 2.5 Å of it. At 0 that N has one hole, and at +1 it's bonded to a neighbouring O, wherever the two then lie. A lone N with two holes, or one that is bonded to several O, wasn't searched. A single hole counts as trapped if two atoms have at least 0.45 of its spin in r²SCAN, by Hirshfeld's moments. r²SCAN tends to spread a hole, and to distort the film too little about it. It may find none where a hybrid would, and the hybrids' single points may bind one too weakly. That, or a missed form, would make the correlation energy U too low. A formation energy has the Fermi level at the same method's conduction edge, counts N from ½N₂ and O from ½O₂ at rest, and has Kumagai and Oba's correction for a charge's images. A level (q/q′) is the Fermi level at which those charges' lowest forms tie. Unless they say otherwise, levels are counted from the same method's conduction edge in the perfect cell, with its atoms at rest, so a positive one is in the band. The valence edge is that cell's highest filled level, and a level under it means that the holes would rather be in the band. Two charges' forms may lie at different places, and what is calculated from both then includes the energy of that move. A site that has no such form, as one that traps nothing, has no value. At 30 sites of ten such defects in three compositions, r²SCAN's search was repeated with up to twice the starts and other random shakes. Of their 55 forms, 51 kept their energy within 0.05 eV. The other four differed by 0.3 to 0.5 eV (20 to 35% of r²SCAN's mean gap), two each way, so a search can miss a lower form. In cells four times as large, relaxed again in r²SCAN at the lower cutoff and with no new search, 55 formation energies moved by 0.13 eV, and 39 levels by 0.12 (root mean squares; both about 9% of that gap). Those of charged added O, of two holes and of two trapped electrons moved by up to 0.5. At the same structures, 16 r²SCAN levels differed in VASP by 0.04 eV, and 47 formation energies by 0.08 (root mean squares; 3 and 6% of that gap). From each method's conduction edge, 27 two-electron levels of added O, and of N, F or Cl in an O's place, lay on average 0.60 eV higher in r²SCAN than in the RPA with G₀W₀'s edge, and 0.42 higher in HSE06 (20 and 14% of G₀W₀'s gap). DD-PBE0's and HISS's differed from the RPA's by 2 and 4% of it (root mean squares). No energy or level of this defect in an amorphous film was compared with a measurement, so those and their trends with composition are unchecked. In crystals, the enthalpies of making Zn₃N₂, GaN and InN from their metals' oxides and N₂, with O₂ given off, were compared with measured ones, at 298 K and with r²SCAN's harmonic modes. HSE06's were 8% too low (0.39 eV for each N; a root mean square), which misses our bar of 0.2 eV, DD-PBE0's 8%, r²SCAN's 6% and HISS's 3%. HSE06's changes between metals were off by 22% of the measured changes, within our bar of 50%. In crystalline ZnO, the (0/−1) level's depth under the conduction edge was compared with a measured optical threshold. HSE06's was 45% too shallow (0.95 eV), which misses our bar of 0.3 eV, r²SCAN's 72%, DD-PBE0's 30% and HISS's 27%, though a threshold can overstate a level's depth. There HSE06 puts most of the neutral form's hole on N, as is observed. The level's change between oxides is unchecked. HSE06's gap of amorphous InGaZnO₄ is 21% under measured ones, and DD-PBE0's and HISS's are 8 to 9% over."], "members": [{"member": "cell 1, site 132 (InGa2Zn)", "note": "Its own metals are InGa2.", "r²SCAN": 4.6, "HSE06": 4.68, "DD-PBE0": 4.68, "HISS": 4.72, "HSE06, relaxed": 4.67}, {"member": "cell 1, site 136 (Ga3)", "note": "Its own metals are Ga3Zn.", "r²SCAN": 4.6, "HSE06": 4.68, "DD-PBE0": 4.69, "HISS": 4.77, "HSE06, relaxed": 4.68}, {"member": "cell 2, site 126 (In2Ga)", "r²SCAN": 4.58, "HSE06": 4.65, "DD-PBE0": 4.66, "HISS": 4.74, "HSE06, relaxed": 4.65}, {"member": "cell 2, site 98 (InGa2)", "note": "Its defect led to a lower form of the cell.", "r²SCAN": 4.53, "HSE06": 4.61, "DD-PBE0": 4.62, "HISS": 4.7, "HSE06, relaxed": 4.6}, {"member": "cell 3, site 118 (InGaZn)", "HSE06": 4.45, "DD-PBE0": 4.45, "HISS": 4.5, "HSE06, relaxed": 4.45}, {"member": "cell 3, site 150 (InGa2Zn)", "r²SCAN": 4.68, "HSE06": 4.83, "DD-PBE0": 4.88, "HISS": 5.03, "HSE06, relaxed": 4.81}, {"member": "cell 4, site 139 (Ga3)"}, {"member": "cell 4, site 90 (GaZn3)", "r²SCAN": 4.82, "HSE06": 4.98, "DD-PBE0": 5.01, "HISS": 5.05, "HSE06, relaxed": 4.96}, {"member": "cell 5, site 157 (In2GaZn)", "r²SCAN": 4.46, "HSE06": 4.53, "DD-PBE0": 4.54, "HISS": 4.65, "HSE06, relaxed": 4.53}, {"member": "cell 5, site 163 (InGaZn2)", "note": "Its own metals are GaZn2.", "r²SCAN": 4.74, "HSE06": 4.81, "DD-PBE0": 4.81, "HISS": 4.86, "HSE06, relaxed": 4.81}, {"member": "cell 6, site 138 (InGa2)", "r²SCAN": 4.63, "HSE06": 4.73, "DD-PBE0": 4.75, "HISS": 4.85, "HSE06, relaxed": 4.73}, {"member": "cell 6, site 161 (InGaZn)", "r²SCAN": 4.3, "HSE06": 4.39, "DD-PBE0": 4.39}, {"member": "cell 7, site 159 (Ga2Zn)", "r²SCAN": 4.35, "HSE06": 4.43, "HISS": 4.53, "HSE06, relaxed": 4.43}, {"member": "cell 7, site 97 (InGa2)", "r²SCAN": 4.53, "HSE06": 4.6, "DD-PBE0": 4.61, "HISS": 4.71, "HSE06, relaxed": 4.59}, {"member": "cell 8, site 113 (Ga2Zn)", "r²SCAN": 4.21, "HSE06": 4.31, "DD-PBE0": 4.32, "HISS": 4.37, "HSE06, relaxed": 4.31}, {"member": "cell 8, site 91 (InZn2)", "r²SCAN": 4.22, "DD-PBE0": 4.25, "HISS": 4.23}]}, {"quantity": "the formation energy at charge −1, in eV", "methods_and_checks": ["Plane-wave PAW DFT in our DFT code, in periodic amorphous cells of about 72 metal atoms that a learned potential quenched and r²SCAN relaxed. r²SCAN found the structures, and the hybrids are single points there. DD-PBE0 has 1/ε∞ of exact exchange, and HISS is a double range-separated hybrid. Each site is an O that was chosen at random, apart from its cell's others. \"HSE06, relaxed\" is no single point, but has each structure converged again in HSE06. At each charge DFT relaxed starting structures about the site. Where a first round of those gave a form of the wanted sort, with an even number of electrons, a learned potential proposed more. The lowest form of that sort was taken, which needn't be the lowest in the cell. Where hops were searched, it then settled, step by step, into any lower minimum that it reaches with its charge kept, either over less than 0.2 eV or, if that minimum is no hop away, by a way no higher than its lowest hop. The film wasn't annealed about it. At −1 it's the ion N³⁻ at the chosen O's site, or within 2.5 Å of it. At 0 that N has one hole, and at +1 it's bonded to a neighbouring O, wherever the two then lie. A lone N with two holes, or one that is bonded to several O, wasn't searched. A single hole counts as trapped if two atoms have at least 0.45 of its spin in r²SCAN, by Hirshfeld's moments. r²SCAN tends to spread a hole, and to distort the film too little about it. It may find none where a hybrid would, and the hybrids' single points may bind one too weakly. That, or a missed form, would make the correlation energy U too low. A formation energy has the Fermi level at the same method's conduction edge, counts N from ½N₂ and O from ½O₂ at rest, and has Kumagai and Oba's correction for a charge's images. A level (q/q′) is the Fermi level at which those charges' lowest forms tie. Unless they say otherwise, levels are counted from the same method's conduction edge in the perfect cell, with its atoms at rest, so a positive one is in the band. The valence edge is that cell's highest filled level, and a level under it means that the holes would rather be in the band. Two charges' forms may lie at different places, and what is calculated from both then includes the energy of that move. A site that has no such form, as one that traps nothing, has no value. At 30 sites of ten such defects in three compositions, r²SCAN's search was repeated with up to twice the starts and other random shakes. Of their 55 forms, 51 kept their energy within 0.05 eV. The other four differed by 0.3 to 0.5 eV (20 to 35% of r²SCAN's mean gap), two each way, so a search can miss a lower form. In cells four times as large, relaxed again in r²SCAN at the lower cutoff and with no new search, 55 formation energies moved by 0.13 eV, and 39 levels by 0.12 (root mean squares; both about 9% of that gap). Those of charged added O, of two holes and of two trapped electrons moved by up to 0.5. At the same structures, 16 r²SCAN levels differed in VASP by 0.04 eV, and 47 formation energies by 0.08 (root mean squares; 3 and 6% of that gap). From each method's conduction edge, 27 two-electron levels of added O, and of N, F or Cl in an O's place, lay on average 0.60 eV higher in r²SCAN than in the RPA with G₀W₀'s edge, and 0.42 higher in HSE06 (20 and 14% of G₀W₀'s gap). DD-PBE0's and HISS's differed from the RPA's by 2 and 4% of it (root mean squares). No energy or level of this defect in an amorphous film was compared with a measurement, so those and their trends with composition are unchecked. In crystals, the enthalpies of making Zn₃N₂, GaN and InN from their metals' oxides and N₂, with O₂ given off, were compared with measured ones, at 298 K and with r²SCAN's harmonic modes. HSE06's were 8% too low (0.39 eV for each N; a root mean square), which misses our bar of 0.2 eV, DD-PBE0's 8%, r²SCAN's 6% and HISS's 3%. HSE06's changes between metals were off by 22% of the measured changes, within our bar of 50%. In crystalline ZnO, the (0/−1) level's depth under the conduction edge was compared with a measured optical threshold. HSE06's was 45% too shallow (0.95 eV), which misses our bar of 0.3 eV, r²SCAN's 72%, DD-PBE0's 30% and HISS's 27%, though a threshold can overstate a level's depth. There HSE06 puts most of the neutral form's hole on N, as is observed. The level's change between oxides is unchecked. HSE06's gap of amorphous InGaZnO₄ is 21% under measured ones, and DD-PBE0's and HISS's are 8 to 9% over."], "members": [{"member": "cell 1, site 132 (InGa2Zn)", "r²SCAN": 3.32, "HSE06": 3.03, "DD-PBE0": 2.58, "HISS": 2.7, "HSE06, relaxed": 3.0}, {"member": "cell 1, site 136 (Ga3)", "note": "Its own metals are Ga3Zn.", "r²SCAN": 3.69, "HSE06": 3.45, "DD-PBE0": 3.03, "HISS": 3.22, "HSE06, relaxed": 3.42}, {"member": "cell 2, site 126 (In2Ga)", "r²SCAN": 4.13, "HSE06": 3.93, "DD-PBE0": 3.53, "HISS": 3.79, "HSE06, relaxed": 3.85}, {"member": "cell 2, site 98 (InGa2)", "note": "Its defect led to a lower form of the cell.", "r²SCAN": 4.16, "HSE06": 3.96, "DD-PBE0": 3.57, "HISS": 3.87, "HSE06, relaxed": 3.93}, {"member": "cell 3, site 118 (InGaZn)", "note": "Its own metals are InGaZn2.", "r²SCAN": 4.18, "HSE06": 3.9, "DD-PBE0": 3.48, "HISS": 3.63, "HSE06, relaxed": 3.87}, {"member": "cell 3, site 150 (InGa2Zn)", "r²SCAN": 3.67, "HSE06": 3.34, "DD-PBE0": 2.91, "HISS": 3.07, "HSE06, relaxed": 3.3}, {"member": "cell 4, site 139 (Ga3)", "r²SCAN": 3.65, "HSE06": 3.45, "DD-PBE0": 3.04, "HISS": 3.29, "HSE06, relaxed": 3.42}, {"member": "cell 4, site 90 (GaZn3)", "r²SCAN": 4.42, "HSE06": 4.15, "DD-PBE0": 3.73, "HISS": 3.88, "HSE06, relaxed": 4.11}, {"member": "cell 5, site 157 (In2GaZn)", "r²SCAN": 4.19, "HSE06": 3.93, "DD-PBE0": 3.52, "HISS": 3.78, "HSE06, relaxed": 3.9}, {"member": "cell 5, site 163 (InGaZn2)", "r²SCAN": 3.43, "HSE06": 3.17, "DD-PBE0": 2.74, "HISS": 2.94, "HSE06, relaxed": 3.14}, {"member": "cell 6, site 138 (InGa2)", "note": "Its own metals are InGa3.", "r²SCAN": 3.87, "HSE06": 3.67, "DD-PBE0": 3.26, "HISS": 3.54, "HSE06, relaxed": 3.62}, {"member": "cell 6, site 161 (InGaZn)", "note": "Its own metals are InGa2Zn.", "r²SCAN": 4.02, "HSE06": 3.79, "DD-PBE0": 3.39, "HISS": 3.67, "HSE06, relaxed": 3.74}, {"member": "cell 7, site 159 (Ga2Zn)", "note": "Its own metals are Ga3Zn.", "r²SCAN": 3.96, "HSE06": 3.77, "DD-PBE0": 3.38, "HISS": 3.69, "HSE06, relaxed": 3.73}, {"member": "cell 7, site 97 (InGa2)", "note": "Its own metals are InGa2Zn.", "r²SCAN": 4.11, "HSE06": 3.75, "DD-PBE0": 3.31, "HISS": 3.5, "HSE06, relaxed": 3.69}, {"member": "cell 8, site 113 (Ga2Zn)", "note": "Its own metals are Ga3Zn. ", "r²SCAN": 3.69, "HSE06": 3.49, "DD-PBE0": 3.08, "HISS": 3.3, "HSE06, relaxed": 3.45}, {"member": "cell 8, site 91 (InZn2)", "note": "Its own metals are InGaZn2.", "r²SCAN": 3.72, "HSE06": 3.5, "DD-PBE0": 3.1, "HISS": 3.37, "HSE06, relaxed": 3.47}], "agreement": {"margin": 0.05, "all methods": {"on_each_member's_sign": {"agree": 16, "disagree": 0}, "on_each_pair's_order": {"agree": 95, "disagree": 3, "too_close_to_tell": 22}}, "HSE06 against r²SCAN": {"on_each_member's_sign": {"agree": 16, "disagree": 0}, "on_each_pair's_order": {"agree": 99, "disagree": 0, "too_close_to_tell": 21}, "mean_difference": -0.246, "mean_absolute_difference_as_percent_of_the_mean_size": 6.3, "mean_absolute_difference_in_changes_between_members_as_percent_of_their_mean_size": 16.1}, "DD-PBE0 against r²SCAN": {"on_each_member's_sign": {"agree": 16, "disagree": 0}, "on_each_pair's_order": {"agree": 99, "disagree": 2, "too_close_to_tell": 19}, "mean_absolute_difference_as_percent_of_the_mean_size": 17.0, "mean_absolute_difference_in_changes_between_members_as_percent_of_their_mean_size": 21.0}, "HISS against r²SCAN": {"on_each_member's_sign": {"agree": 16, "disagree": 0}, "on_each_pair's_order": {"agree": 96, "disagree": 3, "too_close_to_tell": 21}, "mean_difference": -0.436, "mean_absolute_difference_as_percent_of_the_mean_size": 11.2, "mean_absolute_difference_in_changes_between_members_as_percent_of_their_mean_size": 38.9}, "HSE06, relaxed against r²SCAN": {"on_each_member's_sign": {"agree": 16, "disagree": 0}, "on_each_pair's_order": {"agree": 99, "disagree": 0, "too_close_to_tell": 21}, "mean_difference": -0.286, "mean_absolute_difference_as_percent_of_the_mean_size": 7.3, "mean_absolute_difference_in_changes_between_members_as_percent_of_their_mean_size": 16.3}}}, {"quantity": "the energy of filling the same site's vacancy from ½N₂, from charge 0 to −1, with electrons at the conduction edge, in eV", "methods_and_checks": ["Plane-wave PAW DFT in our DFT code, in periodic amorphous cells of about 72 metal atoms that a learned potential quenched and r²SCAN relaxed. r²SCAN found the structures, and the hybrids are single points there. DD-PBE0 has 1/ε∞ of exact exchange, and HISS is a double range-separated hybrid. Each site is an O that was chosen at random, apart from its cell's others. \"HSE06, relaxed\" is no single point, but has each structure converged again in HSE06. At each charge DFT relaxed starting structures about the site. Where a first round of those gave a form of the wanted sort, with an even number of electrons, a learned potential proposed more. The lowest form of that sort was taken, which needn't be the lowest in the cell. Where hops were searched, it then settled, step by step, into any lower minimum that it reaches with its charge kept, either over less than 0.2 eV or, if that minimum is no hop away, by a way no higher than its lowest hop. The film wasn't annealed about it. At −1 it's the ion N³⁻ at the chosen O's site, or within 2.5 Å of it. At 0 that N has one hole, and at +1 it's bonded to a neighbouring O, wherever the two then lie. A lone N with two holes, or one that is bonded to several O, wasn't searched. A single hole counts as trapped if two atoms have at least 0.45 of its spin in r²SCAN, by Hirshfeld's moments. r²SCAN tends to spread a hole, and to distort the film too little about it. It may find none where a hybrid would, and the hybrids' single points may bind one too weakly. That, or a missed form, would make the correlation energy U too low. A formation energy has the Fermi level at the same method's conduction edge, counts N from ½N₂ and O from ½O₂ at rest, and has Kumagai and Oba's correction for a charge's images. A level (q/q′) is the Fermi level at which those charges' lowest forms tie. Unless they say otherwise, levels are counted from the same method's conduction edge in the perfect cell, with its atoms at rest, so a positive one is in the band. The valence edge is that cell's highest filled level, and a level under it means that the holes would rather be in the band. Two charges' forms may lie at different places, and what is calculated from both then includes the energy of that move. A site that has no such form, as one that traps nothing, has no value. At 30 sites of ten such defects in three compositions, r²SCAN's search was repeated with up to twice the starts and other random shakes. Of their 55 forms, 51 kept their energy within 0.05 eV. The other four differed by 0.3 to 0.5 eV (20 to 35% of r²SCAN's mean gap), two each way, so a search can miss a lower form. In cells four times as large, relaxed again in r²SCAN at the lower cutoff and with no new search, 55 formation energies moved by 0.13 eV, and 39 levels by 0.12 (root mean squares; both about 9% of that gap). Those of charged added O, of two holes and of two trapped electrons moved by up to 0.5. At the same structures, 16 r²SCAN levels differed in VASP by 0.04 eV, and 47 formation energies by 0.08 (root mean squares; 3 and 6% of that gap). From each method's conduction edge, 27 two-electron levels of added O, and of N, F or Cl in an O's place, lay on average 0.60 eV higher in r²SCAN than in the RPA with G₀W₀'s edge, and 0.42 higher in HSE06 (20 and 14% of G₀W₀'s gap). DD-PBE0's and HISS's differed from the RPA's by 2 and 4% of it (root mean squares). No energy or level of this defect in an amorphous film was compared with a measurement, so those and their trends with composition are unchecked. In crystals, the enthalpies of making Zn₃N₂, GaN and InN from their metals' oxides and N₂, with O₂ given off, were compared with measured ones, at 298 K and with r²SCAN's harmonic modes. HSE06's were 8% too low (0.39 eV for each N; a root mean square), which misses our bar of 0.2 eV, DD-PBE0's 8%, r²SCAN's 6% and HISS's 3%. HSE06's changes between metals were off by 22% of the measured changes, within our bar of 50%. In crystalline ZnO, the (0/−1) level's depth under the conduction edge was compared with a measured optical threshold. HSE06's was 45% too shallow (0.95 eV), which misses our bar of 0.3 eV, r²SCAN's 72%, DD-PBE0's 30% and HISS's 27%, though a threshold can overstate a level's depth. There HSE06 puts most of the neutral form's hole on N, as is observed. The level's change between oxides is unchecked. HSE06's gap of amorphous InGaZnO₄ is 21% under measured ones, and DD-PBE0's and HISS's are 8 to 9% over."], "members": [{"member": "cell 1, site 132 (InGa2Zn)", "r²SCAN": -0.08, "HSE06": -0.13, "DD-PBE0": -0.64, "HISS": -0.83, "HSE06, relaxed": -0.16}, {"member": "cell 1, site 136 (Ga3)", "r²SCAN": -0.4, "HSE06": -0.49, "DD-PBE0": -0.99, "HISS": -1.13, "HSE06, relaxed": -0.53}, {"member": "cell 3, site 118 (InGaZn)", "r²SCAN": 0.11, "HSE06": -0.01, "DD-PBE0": -0.52, "HISS": -0.77, "HSE06, relaxed": -0.04}, {"member": "cell 3, site 150 (InGa2Zn)", "r²SCAN": -0.05, "HSE06": -0.18, "DD-PBE0": -0.7, "HISS": -0.92, "HSE06, relaxed": -0.21}, {"member": "cell 4, site 139 (Ga3)", "r²SCAN": 0.16, "DD-PBE0": -0.28, "HISS": -0.27, "HSE06, relaxed": 0.14}, {"member": "cell 4, site 90 (GaZn3)", "r²SCAN": 0.84, "HSE06": 0.69, "DD-PBE0": 0.15, "HISS": -0.14}, {"member": "cell 5, site 157 (In2GaZn)", "r²SCAN": 0.41, "HSE06": 0.38, "DD-PBE0": -0.09, "HISS": -0.12, "HSE06, relaxed": 0.34}, {"member": "cell 6, site 138 (InGa2)", "r²SCAN": 0.05, "HSE06": 0.07, "DD-PBE0": -0.38, "HISS": -0.39, "HSE06, relaxed": 0.03}, {"member": "cell 6, site 161 (InGaZn)", "r²SCAN": 0.47, "HSE06": 0.41, "DD-PBE0": -0.07, "HISS": -0.07, "HSE06, relaxed": 0.35}, {"member": "cell 7, site 159 (Ga2Zn)", "r²SCAN": 0.37, "HSE06": 0.39, "DD-PBE0": -0.04, "HISS": 0.04, "HSE06, relaxed": 0.36}, {"member": "cell 7, site 97 (InGa2)", "r²SCAN": -0.12, "HSE06": -0.28, "DD-PBE0": -0.82, "HISS": -1.01, "HSE06, relaxed": -0.33}, {"member": "cell 8, site 91 (InZn2)", "DD-PBE0": -0.03, "HISS": -0.05, "HSE06, relaxed": 0.4}]}, {"quantity": "the energy of filling the same site's vacancy from ½N₂, from charge +2 to −1, with electrons at the conduction edge, in eV", "methods_and_checks": ["Plane-wave PAW DFT in our DFT code, in periodic amorphous cells of about 72 metal atoms that a learned potential quenched and r²SCAN relaxed. r²SCAN found the structures, and the hybrids are single points there. DD-PBE0 has 1/ε∞ of exact exchange, and HISS is a double range-separated hybrid. Each site is an O that was chosen at random, apart from its cell's others. \"HSE06, relaxed\" is no single point, but has each structure converged again in HSE06. At each charge DFT relaxed starting structures about the site. Where a first round of those gave a form of the wanted sort, with an even number of electrons, a learned potential proposed more. The lowest form of that sort was taken, which needn't be the lowest in the cell. Where hops were searched, it then settled, step by step, into any lower minimum that it reaches with its charge kept, either over less than 0.2 eV or, if that minimum is no hop away, by a way no higher than its lowest hop. The film wasn't annealed about it. At −1 it's the ion N³⁻ at the chosen O's site, or within 2.5 Å of it. At 0 that N has one hole, and at +1 it's bonded to a neighbouring O, wherever the two then lie. A lone N with two holes, or one that is bonded to several O, wasn't searched. A single hole counts as trapped if two atoms have at least 0.45 of its spin in r²SCAN, by Hirshfeld's moments. r²SCAN tends to spread a hole, and to distort the film too little about it. It may find none where a hybrid would, and the hybrids' single points may bind one too weakly. That, or a missed form, would make the correlation energy U too low. A formation energy has the Fermi level at the same method's conduction edge, counts N from ½N₂ and O from ½O₂ at rest, and has Kumagai and Oba's correction for a charge's images. A level (q/q′) is the Fermi level at which those charges' lowest forms tie. Unless they say otherwise, levels are counted from the same method's conduction edge in the perfect cell, with its atoms at rest, so a positive one is in the band. The valence edge is that cell's highest filled level, and a level under it means that the holes would rather be in the band. Two charges' forms may lie at different places, and what is calculated from both then includes the energy of that move. A site that has no such form, as one that traps nothing, has no value. At 30 sites of ten such defects in three compositions, r²SCAN's search was repeated with up to twice the starts and other random shakes. Of their 55 forms, 51 kept their energy within 0.05 eV. The other four differed by 0.3 to 0.5 eV (20 to 35% of r²SCAN's mean gap), two each way, so a search can miss a lower form. In cells four times as large, relaxed again in r²SCAN at the lower cutoff and with no new search, 55 formation energies moved by 0.13 eV, and 39 levels by 0.12 (root mean squares; both about 9% of that gap). Those of charged added O, of two holes and of two trapped electrons moved by up to 0.5. At the same structures, 16 r²SCAN levels differed in VASP by 0.04 eV, and 47 formation energies by 0.08 (root mean squares; 3 and 6% of that gap). From each method's conduction edge, 27 two-electron levels of added O, and of N, F or Cl in an O's place, lay on average 0.60 eV higher in r²SCAN than in the RPA with G₀W₀'s edge, and 0.42 higher in HSE06 (20 and 14% of G₀W₀'s gap). DD-PBE0's and HISS's differed from the RPA's by 2 and 4% of it (root mean squares). No energy or level of this defect in an amorphous film was compared with a measurement, so those and their trends with composition are unchecked. In crystals, the enthalpies of making Zn₃N₂, GaN and InN from their metals' oxides and N₂, with O₂ given off, were compared with measured ones, at 298 K and with r²SCAN's harmonic modes. HSE06's were 8% too low (0.39 eV for each N; a root mean square), which misses our bar of 0.2 eV, DD-PBE0's 8%, r²SCAN's 6% and HISS's 3%. HSE06's changes between metals were off by 22% of the measured changes, within our bar of 50%. In crystalline ZnO, the (0/−1) level's depth under the conduction edge was compared with a measured optical threshold. HSE06's was 45% too shallow (0.95 eV), which misses our bar of 0.3 eV, r²SCAN's 72%, DD-PBE0's 30% and HISS's 27%, though a threshold can overstate a level's depth. There HSE06 puts most of the neutral form's hole on N, as is observed. The level's change between oxides is unchecked. HSE06's gap of amorphous InGaZnO₄ is 21% under measured ones, and DD-PBE0's and HISS's are 8 to 9% over."], "members": [{"member": "cell 1, site 132 (InGa2Zn)", "r²SCAN": -0.31, "HSE06": -0.86, "DD-PBE0": -2.27, "HISS": -2.31, "HSE06, relaxed": -0.96}, {"member": "cell 1, site 136 (Ga3)", "r²SCAN": 0.48, "HSE06": 0.02, "HISS": -1.19, "HSE06, relaxed": -0.09}, {"member": "cell 3, site 118 (InGaZn)", "r²SCAN": 0.39, "HSE06": -0.09, "DD-PBE0": -1.42, "HISS": -1.31}, {"member": "cell 3, site 150 (InGa2Zn)", "r²SCAN": -0.01, "HSE06": -0.6, "DD-PBE0": -1.99, "HISS": -1.96, "HSE06, relaxed": -0.7}, {"member": "cell 4, site 139 (Ga3)", "r²SCAN": -0.5, "HSE06": -0.99, "DD-PBE0": -2.32, "HISS": -2.15, "HSE06, relaxed": -1.08}, {"member": "cell 4, site 90 (GaZn3)", "r²SCAN": 1.53, "HISS": -0.42, "HSE06, relaxed": 0.81}, {"member": "cell 5, site 157 (In2GaZn)", "r²SCAN": 0.06, "HSE06": -0.41, "DD-PBE0": -1.74, "HISS": -1.45, "HSE06, relaxed": -0.51}, {"member": "cell 6, site 138 (InGa2)", "r²SCAN": 0.47, "HSE06": 0.08, "DD-PBE0": -1.28, "HISS": -1.14, "HSE06, relaxed": -0.03}, {"member": "cell 6, site 161 (InGaZn)", "r²SCAN": -0.27, "HSE06": -0.75, "DD-PBE0": -2.08, "HISS": -1.85, "HSE06, relaxed": -0.88}, {"member": "cell 7, site 159 (Ga2Zn)", "r²SCAN": 0.65, "HSE06": 0.26, "DD-PBE0": -1.07, "HISS": -0.9}, {"member": "cell 7, site 97 (InGa2)", "r²SCAN": 0.98, "DD-PBE0": -0.98, "HISS": -1.0, "HSE06, relaxed": 0.32}, {"member": "cell 8, site 91 (InZn2)", "r²SCAN": -0.2, "HSE06": -0.71, "DD-PBE0": -2.05, "HISS": -1.81, "HSE06, relaxed": -0.79}]}]}